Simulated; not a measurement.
{"formula": "GaV2O6", "space_group": "P4_2nm", "property": "magnetic ordering temperature, exchange couplings and magnons", "method": {"name": "r²SCAN+U (U = 1 eV on V) fit to collinear orders' energies, with a classical Monte Carlo", "program": "The DFT code and UppASD 6.0.2", "known_error": "On oxides and fluorides with a U it was mostly too low, and came within a quarter of the measured ordering temperature for 7 of 9 in our first test but only 1 of 11 in a second, where it gave 0.1 to 2 times the measured one, and it was far too high for a ferromagnetic iodide."}, "notes": ["These values belong to the calculated collinear order, which may well not be the real one, and another order would have others.", "The couplings are from the energies of collinear orders, with the relaxed crystal held. 13 runs were made, in cells of up to 72 atoms. The k-meshes have 16 to 32 points.", "The magnons are from linear spin-wave theory without anisotropy.", "The Curie–Weiss temperature is much rougher than an ordering temperature, and can have the wrong sign where couplings compete.", "A coupling's neighbours are the number of such pairs that an atom of its first site has, on average.", "With the same couplings, quantum spins S would have mean-field and Curie–Weiss temperatures (S + 1)/S times as large as these classical ones.", "With a U the couplings and magnons may still be too strong. Classical spins order too low, which can hide that in the temperature.", "An element's sites are numbered as they come in the structure.", "The remaining notes are on the crystal's structure and ground state.", "r²SCAN+U can choose the wrong magnetic order, or give one to a crystal that really has none.", "A U can give moments to a compound with one d electron that really has none, as it does the metal SrVO₃, and VO₂, whose ions really pair.", "With a U, an order of the d orbitals can distort a crystal far more than it really does."], "caution": "Some of these results are doubtful; see the notes after them.", "structure": {"cell": {"a": 4.475, "c": 8.791}, "sites": [["Ga", "2a", 0, 0, 0], ["V", "2a", 0, 0, 0.3309], ["V", "2a", 0, 0, 0.6581], ["O", "4c", 0.1935, 0.1935, 0.5122], ["O", "4c", 0.2034, 0.2034, 0.8328], ["O", "4c", 0.2041, 0.2041, 0.1724]], "relaxed_in": "r²SCAN+U (U = 1 eV on V)", "starting_structure": "a calculated one from the Alexandria database"}, "values": {"neel_temperature_K": 12, "mean_field_temperature_K": 16, "curie_weiss_temperature_K": 13, "model_keeps_the_order": true, "magnon_bandwidth_meV": 12, "fastest_magnon_speed_km_per_s": 1.6, "slowest_magnon_speed_km_per_s": 1.1, "mean_spins_with_what_they_induce_μB": {"V1": 1.0}, "chief_couplings": [{"pair": "V1–V1", "distance_Å": 4.48, "neighbours": 4, "spins": "opposed", "J_meV": 0.37}, {"pair": "V1–V1", "distance_Å": 5.42, "neighbours": 4, "spins": "opposed", "J_meV": -0.53}, {"pair": "V1–V1", "distance_Å": 5.42, "neighbours": 4, "spins": "parallel", "J_meV": 0.47}, {"pair": "V1–V1", "distance_Å": 6.33, "neighbours": 2, "spins": "parallel", "J_meV": 0.68}, {"pair": "V1–V1", "distance_Å": 6.33, "neighbours": 2, "spins": "parallel", "J_meV": 0.12}, {"pair": "V1–V1", "distance_Å": 8.33, "neighbours": 8, "spins": "opposed", "J_meV": 0.04}, {"pair": "V1–V1", "distance_Å": 8.33, "neighbours": 8, "spins": "parallel", "J_meV": 0.03}]}, "ground_state": {"method": "r²SCAN+U", "program": "dft", "energy_above_hull_meV_per_atom": 60, "magnetic_order": "antiferromagnetic", "kind_of_order_is_decided_in_this_method": false}, "notes_on_the_results": {"notes": ["They are fitted to E = −Σ J e·e over pairs of unit vectors, so a positive J favours parallel spins. There are 7 couplings, out to 8.3 Å, which take in those of longer bonds. The fit misses the energies by 0.01 meV per spin, where those energies span 4.0 meV per spin.", "All of one atom's couplings add up to: V1 +4.09 meV. In such a sum each counts as positive where it favours this order. In the model, parallel spins lie 0.35 meV per spin above this order, with the structure held.", "In the model this order is stable against every small turn, so no spiral, canting or other order lies lower.", "Couplings that oppose this order cancel 30% of those that favour it. The Monte Carlo's figure is sensitive to errors in that share.", "The remaining notes are on the crystal's structure and ground state.", "The crystal's relaxation began in space group P4_2/mnm with 18 atoms in the primitive cell, and didn't keep that symmetry.", "The magnetic order is undecided, since the lowest states are too close to rank with confidence.", "The gap depends on the order: in r²SCAN+U and on the same k-points, another state, with a net moment of 1.0 μB per formula unit, has a gap that is 0.38 eV narrower."]}, "run_times": {"this_property": ["r²SCAN+U single point, 3 runs (36 atoms, 32 k-points, spin-polarised): 32 to 40 s each on 4 vCPUs (AMD EPYC), summing to 1.8 min.", "r²SCAN+U single point, 10 runs (spin-polarised): from 18 s (36 atoms, 32 k-points) to 58 s (72 atoms, 3×3×3 k-mesh) on 16 vCPUs (AMD EPYC), summing to 6.8 min.", "UppASD, classical Heisenberg Monte Carlo temperature scan with the model's ground state and spin waves (4 spins and 64 couplings per cell, supercells of some thousands of spins): 22 s on 16 vCPUs (AMD EPYC).", "Together these used 2.0 vCPU-hours."]}}